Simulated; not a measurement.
{"material": "Pt₂Ge on CdZnTe₂(001)", "family": "semiconductors under one contact", "design": {"semiconductor": "CdZnTe2", "face": "(001)", "contact": "Pt2Ge"}, "name": "Pt₂Ge on CdZnTe₂(001)", "semiconductor": "CdZnTe2", "semiconductor_face": "(001)", "contact": "Pt2Ge", "contact_structure": "Fe₂P type", "contact_space_group": "P-62m", "spin": "none, so any magnetic order is left out", "terminating_element": null, "segregated_element": null, "method": "Periodic cells of alternating semiconductor and contact, each with two interfaces and its own orientation of the contact, which takes the strain. The learned potential PET-MAD chose each cell's endings and arrangement. Our DFT code then relaxed all but the semiconductor's middle in r²SCAN (PAW, 480 eV). A barrier joins r²SCAN's Fermi level to the bulk's HSE06 band edges through the electrostatic potential in that middle, with spin–orbit coupling in the valence edge. It and the interface energy are means of the cell's two interfaces. The interface energy is against the bulk semiconductor and the strained contact, whose strain energy is the learned potential's, at the chemical potentials given, which are in the middle of any range that is left free, and against the pure element for any added atoms. That with no reservoir has each cell at the potentials that favour it least, of those that the two crystals allow with the difference between the two mixed elements held as given. A relaxation has settled once its forces are under 0.12 eV/Å and the next step promises under 0.03 eV, or once they are under 0.35 eV/Å and two steps have gained under 0.03 eV.", "check_against_measurements": {"summary": "The calculated electron barriers were compared with 84 published values, for cleanly laid metals and a few silicides on 16 semiconductors, and their difference between two semiconductors under one contact was 0.42 eV off (root mean square), or 0.38 eV without two partly finished cases. Diamond, SiC, GaN and ZnO were then set aside, as their barriers had been 0.6 to 1.2 eV off in separate checks of changing the contact, and on the other eleven it was 0.30 eV off, against 0.58 eV for predicting none, with barriers that were 0.16 eV too low on average, and nearly 0.4 eV on ZnS, ZnTe and CdTe. The difference between two contacts on one III–V crystal was worse than predicting none, and so was that between two nitrides or other such compounds on Si or Ge. On Ge, counting a later comparison, six of the seven contacts that were calculated under 0.35 eV measure 0.49 to 0.60. The ordered alloys, InAs, GaSb, AlSb, AlP, BP, BAs, BeTe, CdSe, the polar faces of CdS, compound contacts on any of these but Si and Ge, hole barriers, interface energies and the effect of changing the face are unchecked.", "properties": {"electron barrier": {"bar": "missed, with an error in a change of 0.42 eV, against a bar of 0.40 and 1.50 for predicting no change, once two partly finished cases are counted", "least_change_taken_as_resolved": "0.45 eV"}}, "failed": {"a barrier's change between two contacts on one III–V crystal": "an error in a change of 0.22 eV, against a bar of 0.40 and 0.17 for predicting no change", "a barrier's change between two nitrides or other such compounds on Si or Ge": "an error in a change of 0.36 eV, against a bar of 0.40 and 0.26 for predicting no change"}}, "notes": ["every interface is clean and at 0 K; the search lets the outer 3 to 4 Å of each crystal mix, which for a reactive metal can take up most or all of the contact, as that may be only 11 Å thick", "the search is short and can miss the lowest arrangement, and the barriers have no image lowering or band bending", "the k-mesh is shifted to leave out the zone's centre, so states at a band's very edge aren't sampled; a negative barrier means that the Fermi level lies in the band, and its size is rough", "VASP supplied the band edges' small steps from the k-mesh to the true extrema, and the spin–orbit shift", "the two mixed elements' chemical potentials differ as the energies of formation of CdTe and ZnTe do, or as nearly as the contact allows", "CdZnTe₂ is an ordered crystal, which stands for the alloy with equal parts", "a parent compound's calculated gap is 0.2 to 0.4 eV too narrow, so this crystal's is probably narrower than the real alloy's"], "caution": "Some of these results are doubtful; see the notes after them.", "electron_barrier_eV": 0.8, "hole_barrier_eV": 0.67, "hse06_band_gap_eV": 1.48, "interface_energy_J_per_m2": 0.88, "interface_energy_with_no_reservoir_J_per_m2": 1.13, "values_are": "means over the cells", "cells_without_a_result": 0, "barrier_standard_error_eV": 0.14, "barrier_standard_error_is": "from these cells' scatter", "chemical_potentials_against_the_elements_eV": {"Cd": -0.56, "Zn": -0.56, "Te": -0.56, "Pt": -0.27, "Ge": -0.54}, "cells": [{"contact_face": "(10-10)", "contact_strains_percent": [5.2, -1.0], "area_angstrom2": 99.8, "formula": "Cd25Ge36Pt72Te40Zn20", "electron_barrier_eV": 0.94, "hole_barrier_eV": 0.53, "interface_energy_J_per_m2": 0.86, "rough_electron_barriers_at_the_semiconductors_upper_and_lower_faces_from_the_field_in_its_middle_eV": [1.12, 0.77], "depth_of_the_deepest_atom_whose_bonding_differs_from_the_bulks_angstrom": 3.5, "k_mesh": [4, 4, 1], "largest_force_eV_per_angstrom": 0.064, "relaxation_settled": true, "thickest_mixed_layer_angstrom": 0.9, "contact_atoms": 108, "contact_atoms_over_3.6_angstrom_from_the_semiconductors": 77, "structure_from_the_learned_potential": {"lattice_angstrom": [[4.468, 8.936, 0.0], [-8.936, 4.468, 0.0], [1.841, 1.857, 44.187]], "species": ["Pt", "Pt", "Pt", "Pt", "Ge", "Ge", "Ge", "Ge", "Pt", "Pt", "Pt", "Pt", "Pt", "Pt", "Pt", "Pt", "Pt", "Pt", "Pt", "Ge", "Ge", "Pt", "Ge", "Ge", "Pt", "Cd", "Cd", "Cd", "Cd", "Cd", "Te", "Te", "Te", "Te", "Te", "Zn", "Zn", "Zn", "Zn", "Zn", "Te", "Te", "Te", "Te", "Te", "Cd", "Cd", "Cd", "Cd", "Cd", "Te", "Te", "Te", "Te", "Te", "Zn", "Zn", "Zn", "Zn", "Zn", "Te", "Te", "Te", "Te", "Te", "Cd", "Cd", "Cd", "Cd", "Cd", "Te", "Te", "Te", "Te", "Te", "Zn", "Zn", "Zn", "Zn", "Zn", "Te", "Te", "Te", "Te", "Te", "Cd", "Cd", "Cd", "Cd", "Cd", "Te", "Te", "Te", "Te", "Te", "Zn", "Zn", "Zn", "Zn", "Te", "Te", "Te", "Zn", "Te", "Te", "Pt", "Cd", "Cd", "Pt", "Cd", "Cd", "Cd", "Pt", "Ge", "Ge", "Ge", "Pt", "Pt", "Pt", "Ge", "Pt", "Pt", "Pt", "Pt", "Pt", "Ge", "Pt", "Ge", "Pt", "Ge", "Ge", "Pt", "Pt", "Pt", "Pt", "Pt", "Pt", "Ge", "Ge", "Ge", "Ge", "Pt", "Pt", "Pt", "Pt", "Pt", "Pt", "Pt", "Pt", "Ge", "Ge", "Ge", "Ge", "Pt", "Pt", "Pt", "Pt", "Pt", "Pt", "Pt", "Pt", "Ge", "Ge", "Ge", "Ge", "Pt", "Pt", "Pt", "Pt", "Pt", "Pt", "Pt", "Pt", "Ge", "Ge", "Ge", "Ge", "Pt", "Pt", "Pt", "Pt", "Pt", "Pt", "Pt", "Pt", "Ge", "Ge", "Ge", "Ge", "Pt", "Pt", "Pt", "Pt"], "cartesian_positions_angstrom": [[0.41, 8.615, -15.62], [-6.437, 6.42, -15.613], [-0.89, 1.251, -15.319], [-3.269, 8.083, -15.378], [-3.351, 3.005, -15.105], [-0.013, 4.173, -15.095], [-2.074, 11.095, -14.976], [-5.821, 9.814, -14.965], [-3.927, 5.422, -14.678], [-1.148, 6.502, -14.46], [-7.76, 4.182, -14.113], [2.824, 7.697, -14.038], [-1.812, 3.993, -13.408], [-3.945, 10.47, -13.435], [-5.123, 3.286, -13.206], [1.157, 5.423, -13.23], [1.403, 10.258, -13.326], [0.789, 2.595, -13.333], [-1.32, 9.477, -13.212], [-5.992, 5.654, -13.222], [0.528, 7.861, -13.159], [-5.539, 8.171, -13.092], [-0.747, 0.796, -12.743], [-3.095, 7.891, -12.892], [-3.848, 5.806, -11.913], [-1.153, 5.781, -11.43], [2.952, 6.17, -11.375], [-2.212, 11.116, -11.166], [-2.868, 3.081, -11.102], [-6.995, 7.46, -10.819], [-4.563, 6.631, -9.431], [0.414, 6.66, -9.346], [-0.331, 2.332, -9.352], [-4.318, 11.231, -9.266], [-0.146, 11.149, -9.162], [-4.489, 4.486, -7.816], [-4.43, 8.933, -7.885], [-0.009, 0.136, -7.844], [-0.001, 4.495, -7.846], [0.008, 8.84, -7.844], [-6.702, 4.468, -6.376], [2.234, 4.468, -6.376], [2.234, 8.936, -6.376], [-2.234, 4.468, -6.376], [-2.234, 8.936, -6.376], [-2.234, 11.169, -4.653], [-6.702, 6.702, -4.653], [2.234, 6.702, -4.653], [-2.234, 2.234, -4.653], [-2.234, 6.702, -4.653], [0.0, 11.169, -2.929], [-4.468, 6.702, -2.929], [-4.468, 11.169, -2.929], [0.0, 2.234, -2.929], [0.0, 6.702, -2.929], [-4.468, 4.468, -1.464], [-4.468, 8.936, -1.464], [0.0, 0.0, -1.464], [0.0, 4.468, -1.464], [0.0, 8.936, -1.464], [-6.702, 4.468, 0.0], [2.234, 4.468, 0.0], [2.234, 8.936, 0.0], [-2.234, 4.468, 0.0], [-2.234, 8.936, 0.0], [-2.234, 11.169, 1.724], [-6.702, 6.702, 1.724], [2.234, 6.702, 1.724], [-2.234, 2.234, 1.724], [-2.234, 6.702, 1.724], [0.0, 11.169, 3.447], [-4.468, 6.702, 3.447], [-4.468, 11.169, 3.447], [0.0, 2.234, 3.447], [0.0, 6.702, 3.447], [-4.468, 4.468, 4.912], [-4.468, 8.936, 4.912], [0.0, 0.0, 4.912], [0.0, 4.468, 4.912], [0.0, 8.936, 4.912], [-6.702, 4.468, 6.376], [2.234, 4.468, 6.376], [2.234, 8.936, 6.376], [-2.234, 4.468, 6.376], [-2.234, 8.936, 6.376], [-2.425, 11.163, 8.101], [-6.75, 6.692, 8.118], [2.368, 6.696, 8.123], [-2.136, 2.223, 8.142], [-2.181, 6.701, 8.064], [-4.441, 6.711, 9.739], [0.034, 6.85, 9.788], [-4.484, 11.334, 9.946], [-4.516, 2.314, 9.675], [0.04, 2.19, 9.98], [0.09, 4.568, 11.056], [-4.414, 8.993, 11.054], [-4.432, 4.494, 11.126], [-0.07, 9.137, 11.217], [-6.635, 8.888, 12.602], [-2.162, 4.329, 12.621], [2.148, 9.024, 12.647], [0.032, 1.643, 12.787], [-2.295, 9.029, 12.667], [-6.504, 4.503, 12.865], [-1.966, 2.102, 14.391], [1.806, 6.768, 14.266], [-1.798, 6.723, 14.185], [-6.856, 6.785, 14.288], [-3.068, 11.14, 14.461], [-4.405, 3.559, 14.673], [-0.055, 3.933, 15.187], [2.544, 4.577, 15.888], [-4.715, 7.218, 15.952], [2.684, 9.346, 16.146], [-7.177, 5.508, 16.318], [-3.013, 5.462, 16.362], [-3.526, 9.345, 16.535], [0.45, 10.418, 16.506], [-1.169, 8.679, 16.558], [-0.089, 6.483, 16.345], [3.704, 7.108, 16.288], [-1.635, 2.858, 17.158], [-6.357, 3.262, 16.778], [1.144, 2.898, 17.815], [-4.087, 3.648, 17.707], [-0.017, 0.284, 18.003], [1.959, 5.981, 17.8], [-5.339, 5.907, 18.083], [-3.623, 11.196, 18.207], [-1.225, 5.183, 18.139], [1.141, 8.352, 18.275], [-2.41, 7.479, 18.403], [-3.326, 4.812, 19.789], [-6.688, 3.656, 19.871], [-0.101, 6.292, 20.108], [3.364, 7.106, 19.695], [-4.625, 7.785, 19.619], [1.51, 1.608, 19.827], [-0.853, 8.712, 19.996], [2.556, 10.184, 19.457], [-0.774, 3.467, 19.837], [0.158, 10.952, 19.609], [2.151, 4.562, 19.794], [-3.078, 9.806, 20.132], [-2.631, 7.085, 21.27], [-5.389, 5.93, 21.345], [1.367, 8.476, 21.218], [-0.244, 0.404, 21.21], [-1.515, 4.849, 21.742], [-4.739, 3.551, 21.53], [1.941, 6.046, 21.733], [-3.745, 11.565, 21.706], [-4.903, 8.714, 22.018], [1.072, 2.882, 21.914], [-1.152, 9.23, 22.522], [-2.381, 2.224, 21.891], [-3.453, 5.299, 23.376], [-6.91, 4.225, 23.227], [-0.18, 6.542, 23.125], [3.147, 7.62, 23.326], [-3.022, 7.977, 23.541], [-5.996, 6.925, 23.573], [1.13, 9.4, 23.509], [-0.264, 1.367, 23.518], [-3.436, 10.458, 23.857], [2.057, 4.821, 23.893], [-4.538, 2.663, 23.76], [-0.978, 3.718, 23.859], [-4.57, 8.276, 25.512], [1.115, 2.61, 25.467], [-1.213, 9.59, 25.465], [-2.291, 1.613, 25.499], [3.468, 6.378, 25.455], [0.151, 5.39, 25.39], [-2.03, 12.01, 25.461], [-3.058, 4.078, 25.463], [-2.022, 6.762, 25.38], [-5.418, 5.462, 25.441], [1.15, 7.839, 25.384], [4.587, 8.85, 25.453], [-3.537, 10.576, 27.07], [2.16, 4.836, 26.986], [-4.467, 2.769, 27.122], [-1.049, 3.72, 26.981], [-2.512, 8.237, 27.247], [-6.086, 6.764, 27.416], [0.536, 9.195, 27.334], [-0.085, 1.31, 27.453], [3.029, 7.697, 27.608], [-0.154, 6.513, 27.572], [-6.892, 4.264, 27.716], [-3.449, 5.474, 27.534]]}, "structure_relaxed_in_r2scan": {"lattice_angstrom": [[4.468, 8.936, 0.0], [-8.936, 4.468, 0.0], [1.86, 1.841, 44.218]], "species": ["Pt", "Pt", "Pt", "Pt", "Ge", "Ge", "Ge", "Ge", "Pt", "Pt", "Pt", "Pt", "Pt", "Pt", "Pt", "Pt", "Pt", "Pt", "Pt", "Ge", "Ge", "Pt", "Ge", "Ge", "Pt", "Cd", "Cd", "Cd", "Cd", "Cd", "Te", "Te", "Te", "Te", "Te", "Zn", "Zn", "Zn", "Zn", "Zn", "Te", "Te", "Te", "Te", "Te", "Cd", "Cd", "Cd", "Cd", "Cd", "Te", "Te", "Te", "Te", "Te", "Zn", "Zn", "Zn", "Zn", "Zn", "Te", "Te", "Te", "Te", "Te", "Cd", "Cd", "Cd", "Cd", "Cd", "Te", "Te", "Te", "Te", "Te", "Zn", "Zn", "Zn", "Zn", "Zn", "Te", "Te", "Te", "Te", "Te", "Cd", "Cd", "Cd", "Cd", "Cd", "Te", "Te", "Te", "Te", "Te", "Zn", "Zn", "Zn", "Zn", "Te", "Te", "Te", "Zn", "Te", "Te", "Pt", "Cd", "Cd", "Pt", "Cd", "Cd", "Cd", "Pt", "Ge", "Ge", "Ge", "Pt", "Pt", "Pt", "Ge", "Pt", "Pt", "Pt", "Pt", "Pt", "Ge", "Pt", "Ge", "Pt", "Ge", "Ge", "Pt", "Pt", "Pt", "Pt", "Pt", "Pt", "Ge", "Ge", "Ge", "Ge", "Pt", "Pt", "Pt", "Pt", "Pt", "Pt", "Pt", "Pt", "Ge", "Ge", "Ge", "Ge", "Pt", "Pt", "Pt", "Pt", "Pt", "Pt", "Pt", "Pt", "Ge", "Ge", "Ge", "Ge", "Pt", "Pt", "Pt", "Pt", "Pt", "Pt", "Pt", "Pt", "Ge", "Ge", "Ge", "Ge", "Pt", "Pt", "Pt", "Pt", "Pt", "Pt", "Pt", "Pt", "Ge", "Ge", "Ge", "Ge", "Pt", "Pt", "Pt", "Pt"], "cartesian_positions_angstrom": [[0.412, 8.521, -15.755], [-6.422, 6.472, -15.614], [-0.908, 1.325, -15.273], [-3.312, 8.054, -15.334], [-3.285, 3.001, -15.106], [-0.132, 4.123, -15.073], [-2.064, 11.041, -14.967], [-5.738, 9.746, -14.995], [-3.962, 5.38, -14.749], [-1.17, 6.481, -14.498], [-7.706, 4.217, -14.22], [2.788, 7.683, -14.239], [-1.881, 4.037, -13.322], [-3.952, 10.534, -13.434], [-5.146, 3.3, -13.231], [1.179, 5.466, -13.326], [1.392, 10.245, -13.35], [0.757, 2.616, -13.314], [-1.315, 9.511, -13.123], [-5.972, 5.68, -13.227], [0.507, 7.868, -13.281], [-5.565, 8.202, -13.041], [-0.724, 0.67, -12.799], [-3.101, 7.91, -12.874], [-3.807, 5.784, -11.918], [-1.083, 5.808, -11.436], [2.886, 6.162, -11.385], [-2.209, 11.208, -11.149], [-2.891, 3.017, -11.084], [-6.962, 7.361, -10.794], [-4.517, 6.625, -9.441], [0.391, 6.669, -9.296], [-0.309, 2.331, -9.338], [-4.348, 11.234, -9.304], [-0.153, 11.148, -9.132], [-4.487, 4.495, -7.811], [-4.433, 8.93, -7.892], [-0.005, 0.141, -7.84], [-0.001, 4.5, -7.83], [0.002, 8.842, -7.825], [-6.702, 4.468, -6.376], [2.234, 4.468, -6.376], [2.234, 8.936, -6.376], [-2.234, 4.468, -6.376], [-2.234, 8.936, -6.376], [-2.234, 11.169, -4.653], [-6.702, 6.702, -4.653], [2.234, 6.702, -4.653], [-2.234, 2.234, -4.653], [-2.234, 6.702, -4.653], [0.0, 11.169, -2.929], [-4.468, 6.702, -2.929], [-4.468, 11.169, -2.929], [0.0, 2.234, -2.929], [0.0, 6.702, -2.929], [-4.468, 4.468, -1.464], [-4.468, 8.936, -1.464], [0.0, 0.0, -1.464], [0.0, 4.468, -1.464], [0.0, 8.936, -1.464], [-6.702, 4.468, 0.0], [2.234, 4.468, 0.0], [2.234, 8.936, 0.0], [-2.234, 4.468, 0.0], [-2.234, 8.936, 0.0], [-2.234, 11.169, 1.724], [-6.702, 6.702, 1.724], [2.234, 6.702, 1.724], [-2.234, 2.234, 1.724], [-2.234, 6.702, 1.724], [0.0, 11.169, 3.447], [-4.468, 6.702, 3.447], [-4.468, 11.169, 3.447], [0.0, 2.234, 3.447], [0.0, 6.702, 3.447], [-4.468, 4.468, 4.912], [-4.468, 8.936, 4.912], [0.0, 0.0, 4.912], [0.0, 4.468, 4.912], [0.0, 8.936, 4.912], [-6.702, 4.468, 6.376], [2.234, 4.468, 6.376], [2.234, 8.936, 6.376], [-2.234, 4.468, 6.376], [-2.234, 8.936, 6.376], [-2.438, 11.16, 8.092], [-6.75, 6.695, 8.106], [2.344, 6.698, 8.123], [-2.181, 2.223, 8.137], [-2.187, 6.701, 8.061], [-4.446, 6.729, 9.735], [0.014, 6.881, 9.795], [-4.495, 11.347, 9.93], [-4.545, 2.331, 9.691], [0.024, 2.161, 9.945], [0.092, 4.555, 10.972], [-4.43, 9.013, 11.048], [-4.443, 4.524, 11.13], [-0.102, 9.175, 11.267], [-6.68, 8.919, 12.543], [-2.161, 4.355, 12.56], [2.153, 9.029, 12.63], [0.025, 1.701, 12.761], [-2.344, 9.076, 12.704], [-6.533, 4.539, 12.885], [-1.968, 2.126, 14.339], [1.775, 6.738, 14.265], [-1.801, 6.716, 14.146], [-6.859, 6.856, 14.261], [-3.11, 11.178, 14.54], [-4.388, 3.623, 14.658], [-0.058, 3.972, 15.155], [2.508, 4.572, 16.049], [-4.722, 7.231, 15.871], [2.671, 9.382, 16.089], [-7.216, 5.636, 16.296], [-3.056, 5.519, 16.368], [-3.593, 9.345, 16.579], [0.438, 10.494, 16.5], [-1.185, 8.741, 16.52], [-0.135, 6.53, 16.316], [3.634, 7.147, 16.28], [-1.618, 2.862, 17.113], [-6.333, 3.39, 16.82], [1.089, 2.952, 17.882], [-4.057, 3.695, 17.723], [0.017, 0.332, 17.944], [1.884, 6.078, 17.875], [-5.397, 5.935, 18.077], [-3.651, 11.279, 18.142], [-1.242, 5.168, 18.09], [0.986, 8.43, 18.276], [-2.358, 7.524, 18.391], [-3.372, 4.876, 19.783], [-6.676, 3.652, 19.881], [-0.048, 6.231, 19.993], [3.36, 7.208, 19.662], [-4.541, 7.662, 19.642], [1.496, 1.599, 19.837], [-0.888, 8.754, 20.062], [2.601, 10.007, 19.519], [-0.881, 3.424, 19.803], [0.202, 10.972, 19.597], [2.269, 4.552, 19.77], [-3.121, 9.854, 20.015], [-2.501, 7.075, 21.266], [-5.473, 5.874, 21.435], [1.307, 8.39, 21.254], [-0.138, 0.382, 21.383], [-1.495, 4.817, 21.707], [-4.692, 3.532, 21.551], [1.962, 6.007, 21.697], [-3.712, 11.511, 21.71], [-4.812, 8.679, 21.943], [1.039, 2.925, 21.865], [-1.121, 9.173, 22.592], [-2.409, 2.15, 21.835], [-3.464, 5.285, 23.377], [-6.871, 4.146, 23.316], [-0.168, 6.444, 23.177], [3.168, 7.577, 23.334], [-3.015, 7.9, 23.544], [-6.033, 6.924, 23.584], [1.175, 9.338, 23.527], [-0.192, 1.381, 23.622], [-3.392, 10.399, 23.829], [2.127, 4.815, 23.828], [-4.498, 2.598, 23.764], [-1.026, 3.684, 23.814], [-4.542, 8.288, 25.488], [1.108, 2.658, 25.48], [-1.175, 9.525, 25.498], [-2.276, 1.617, 25.456], [3.503, 6.34, 25.465], [0.202, 5.274, 25.386], [-1.968, 11.958, 25.488], [-3.076, 4.047, 25.463], [-2.046, 6.67, 25.398], [-5.408, 5.52, 25.477], [1.244, 7.802, 25.417], [4.573, 8.802, 25.516], [-3.47, 10.549, 27.049], [2.212, 4.82, 27.038], [-4.453, 2.693, 27.186], [-1.062, 3.681, 27.026], [-2.527, 8.178, 27.226], [-6.059, 6.797, 27.457], [0.495, 9.11, 27.344], [-0.005, 1.349, 27.449], [3.088, 7.542, 27.694], [-0.142, 6.513, 27.493], [-6.856, 4.28, 27.69], [-3.413, 5.352, 27.576]]}}, {"contact_face": "(10-10)", "contact_strains_percent": [3.6, -3.5], "area_angstrom2": 119.8, "formula": "Cd30Ge35Pt71Te48Zn25", "electron_barrier_eV": 0.66, "hole_barrier_eV": 0.82, "interface_energy_J_per_m2": 0.9, "rough_electron_barriers_at_the_semiconductors_upper_and_lower_faces_from_the_field_in_its_middle_eV": [0.73, 0.59], "depth_of_the_deepest_atom_whose_bonding_differs_from_the_bulks_angstrom": 3.6, "k_mesh": [4, 2, 1], "largest_force_eV_per_angstrom": 0.107, "relaxation_settled": true, "thickest_mixed_layer_angstrom": 1.1, "contact_atoms": 106, "contact_atoms_over_3.6_angstrom_from_the_semiconductors": 67, "structure_from_the_learned_potential": {"lattice_angstrom": [[4.468, 8.936, 0.0], [-8.936, 8.936, 0.0], [0.708, -7.304, 41.302]], "species": ["Pt", "Pt", "Pt", "Ge", "Ge", "Ge", "Pt", "Ge", "Ge", "Pt", "Pt", "Pt", "Pt", "Pt", "Pt", "Pt", "Pt", "Pt", "Pt", "Pt", "Ge", "Ge", "Ge", "Pt", "Pt", "Ge", "Pt", "Pt", "Ge", "Cd", "Cd", "Cd", "Cd", "Cd", "Pt", "Cd", "Te", "Te", "Te", "Te", "Te", "Te", "Zn", "Zn", "Zn", "Zn", "Zn", "Zn", "Te", "Te", "Te", "Te", "Te", "Te", "Cd", "Cd", "Cd", "Cd", "Cd", "Cd", "Te", "Te", "Te", "Te", "Te", "Te", "Zn", "Zn", "Zn", "Zn", "Zn", "Zn", "Te", "Te", "Te", "Te", "Te", "Te", "Cd", "Cd", "Cd", "Cd", "Cd", "Cd", "Te", "Te", "Te", "Te", "Te", "Te", "Zn", "Zn", "Zn", "Zn", "Zn", "Zn", "Te", "Te", "Te", "Te", "Te", "Te", "Cd", "Cd", "Cd", "Cd", "Cd", "Cd", "Te", "Te", "Te", "Te", "Te", "Te", "Zn", "Zn", "Zn", "Zn", "Zn", "Zn", "Te", "Te", "Te", "Te", "Te", "Te", "Cd", "Cd", "Pt", "Cd", "Cd", "Cd", "Cd", "Zn", "Ge", "Ge", "Pt", "Pt", "Ge", "Ge", "Pt", "Pt", "Pt", "Ge", "Pt", "Pt", "Pt", "Pt", "Pt", "Pt", "Pt", "Pt", "Pt", "Pt", "Ge", "Ge", "Ge", "Ge", "Ge", "Pt", "Pt", "Pt", "Pt", "Pt", "Pt", "Pt", "Pt", "Pt", "Pt", "Ge", "Ge", "Ge", "Ge", "Ge", "Pt", "Pt", "Pt", "Pt", "Pt", "Pt", "Pt", "Pt", "Pt", "Pt", "Ge", "Ge", "Ge", "Ge", "Ge", "Pt", "Pt", "Pt", "Pt", "Pt", "Pt", "Pt", "Pt", "Pt", "Pt", "Ge", "Ge", "Ge", "Ge", "Ge", "Pt", "Pt", "Pt", "Pt", "Pt"], "cartesian_positions_angstrom": [[0.68, 5.162, -15.358], [-0.095, 8.959, -15.389], [-7.321, 10.428, -15.234], [-3.827, 9.766, -15.067], [2.848, 7.678, -14.935], [-5.196, 12.88, -14.829], [0.115, 12.815, -14.965], [1.582, 10.795, -14.788], [-3.931, 6.423, -14.698], [-1.96, 14.772, -14.571], [-1.568, 6.784, -14.341], [-0.722, 2.857, -14.27], [-1.833, 10.905, -14.29], [-5.557, 8.408, -14.206], [-3.781, 16.907, -14.162], [1.052, 7.199, -13.343], [-7.084, 12.498, -13.266], [-5.387, 14.809, -13.273], [-3.354, 12.851, -13.111], [2.842, 9.406, -13.0], [-0.131, 5.029, -12.948], [-8.167, 10.14, -12.845], [-0.557, 8.966, -12.882], [-2.514, 4.598, -12.865], [-2.95, 8.709, -12.766], [-0.942, 13.211, -12.693], [0.467, 11.154, -12.566], [-4.712, 6.588, -12.133], [-5.196, 9.107, -11.92], [-3.021, 15.477, -11.853], [-2.499, 10.968, -11.188], [-5.371, 13.022, -11.21], [2.393, 7.375, -11.022], [-1.885, 2.57, -11.0], [-6.719, 10.592, -10.909], [-2.114, 6.621, -10.994], [-0.07, 11.133, -9.472], [-4.562, 6.595, -9.361], [-4.357, 15.674, -9.315], [0.109, 6.746, -9.312], [0.194, 2.295, -9.256], [-4.586, 11.105, -9.159], [-4.477, 4.366, -7.919], [-4.474, 8.748, -7.808], [-4.47, 13.438, -7.786], [0.002, 0.057, -7.808], [0.022, 4.548, -7.81], [-0.006, 8.968, -7.88], [-2.234, 13.403, -6.376], [-6.702, 8.936, -6.376], [2.234, 4.468, -6.376], [2.234, 8.936, -6.376], [-2.234, 4.468, -6.376], [-2.234, 8.936, -6.376], [-2.234, 11.169, -4.653], [-6.702, 6.702, -4.653], [-6.702, 11.169, -4.653], [2.234, 6.702, -4.653], [-2.234, 2.234, -4.653], [-2.234, 6.702, -4.653], [0.0, 11.169, -2.929], [-4.468, 6.702, -2.929], [-4.468, 11.169, -2.929], [-4.468, 15.637, -2.929], [0.0, 2.234, -2.929], [0.0, 6.702, -2.929], [-4.468, 4.468, -1.464], [-4.468, 8.936, -1.464], [-4.468, 13.403, -1.464], [0.0, 0.0, -1.464], [0.0, 4.468, -1.464], [0.0, 8.936, -1.464], [-2.234, 13.403, 0.0], [-6.702, 8.936, 0.0], [2.234, 4.468, 0.0], [2.234, 8.936, 0.0], [-2.234, 4.468, 0.0], [-2.234, 8.936, 0.0], [-2.234, 11.169, 1.724], [-6.702, 6.702, 1.724], [-6.702, 11.169, 1.724], [2.234, 6.702, 1.724], [-2.234, 2.234, 1.724], [-2.234, 6.702, 1.724], [0.0, 11.169, 3.447], [-4.468, 6.702, 3.447], [-4.468, 11.169, 3.447], [-4.468, 15.637, 3.447], [0.0, 2.234, 3.447], [0.0, 6.702, 3.447], [-4.468, 4.468, 4.912], [-4.468, 8.936, 4.912], [-4.468, 13.403, 4.912], [0.0, 0.0, 4.912], [0.0, 4.468, 4.912], [0.0, 8.936, 4.912], [-2.234, 13.403, 6.376], [-6.702, 8.936, 6.376], [2.234, 4.468, 6.376], [2.234, 8.936, 6.376], [-2.234, 4.468, 6.376], [-2.234, 8.936, 6.376], [-2.194, 11.174, 8.095], [-6.727, 6.704, 8.089], [-6.676, 11.17, 8.122], [2.216, 6.694, 8.085], [-2.256, 2.239, 8.099], [-2.177, 6.698, 8.089], [-4.452, 6.665, 9.75], [-4.497, 15.661, 9.809], [-0.02, 2.259, 9.826], [0.02, 6.658, 9.854], [-4.413, 11.168, 9.842], [0.002, 11.16, 9.87], [-4.355, 8.868, 11.21], [-4.439, 13.436, 11.274], [4.338, 8.956, 11.271], [0.042, 8.893, 11.312], [-4.446, 4.501, 11.29], [-0.028, 4.444, 11.351], [-6.701, 8.941, 12.509], [-6.664, 13.493, 12.742], [-2.184, 8.598, 12.757], [-2.21, 13.521, 12.788], [2.183, 9.1, 12.874], [-2.262, 4.422, 12.908], [-1.931, 11.043, 14.092], [1.594, 6.992, 14.644], [-1.708, 6.558, 14.557], [-6.599, 7.108, 14.604], [-6.969, 10.677, 14.652], [1.257, 11.17, 14.859], [-4.205, 5.59, 14.97], [-6.273, 13.194, 15.297], [-2.195, 8.319, 16.396], [-1.258, 4.887, 16.401], [-1.005, 10.509, 16.548], [0.652, 3.354, 16.669], [-0.472, 1.158, 16.728], [-3.064, 11.959, 16.696], [-7.302, 8.789, 16.687], [-1.858, 14.168, 16.694], [-0.071, 7.109, 16.756], [-3.99, 15.51, 16.826], [-4.577, 7.679, 16.824], [-5.46, 11.325, 16.895], [1.657, 9.415, 16.964], [2.607, 5.947, 17.076], [-3.553, 3.996, 17.064], [-3.382, 9.946, 18.303], [-2.458, 6.432, 18.333], [-4.246, 13.532, 18.498], [-1.531, 2.737, 18.497], [3.767, 8.23, 18.53], [-5.71, 9.188, 18.614], [0.501, 10.942, 18.665], [-6.656, 12.792, 18.673], [-4.803, 5.652, 18.66], [1.369, 7.491, 18.759], [0.089, 5.118, 18.828], [-1.658, 12.288, 18.859], [-0.855, 8.768, 18.901], [-2.545, 15.881, 18.942], [-7.863, 10.496, 18.945], [-5.196, 11.264, 20.182], [2.841, 5.952, 20.242], [1.929, 9.537, 20.312], [-3.428, 4.087, 20.211], [-4.334, 7.688, 20.198], [-2.519, 9.287, 20.605], [-3.284, 12.763, 20.66], [-4.177, 16.385, 20.684], [-0.603, 2.108, 20.665], [-1.568, 5.676, 20.537], [-0.589, 10.765, 21.028], [-1.393, 14.318, 21.038], [-6.724, 8.964, 21.082], [1.287, 3.664, 21.04], [0.322, 7.209, 21.027], [-4.051, 9.73, 22.481], [-4.909, 13.338, 22.43], [3.123, 7.984, 22.442], [-2.242, 2.661, 22.438], [-3.137, 6.209, 22.376], [0.028, 12.849, 22.581], [-5.302, 7.431, 22.638], [-6.19, 11.052, 22.544], [1.87, 5.769, 22.604], [0.903, 9.311, 22.595], [-2.372, 12.065, 22.847], [-3.22, 15.624, 22.828], [0.352, 1.374, 22.8], [-0.559, 5.056, 22.762], [-1.483, 8.56, 22.819], [-0.25, 10.882, 24.294], [-1.206, 14.286, 24.353], [-6.544, 8.989, 24.28], [1.559, 3.753, 24.137], [0.625, 7.337, 24.249], [-2.63, 10.03, 24.6], [-3.632, 13.617, 24.598], [-4.481, 17.244, 24.539], [-0.81, 3.128, 24.462], [-1.73, 6.61, 24.512], [-3.002, 4.438, 24.728], [-4.001, 7.681, 24.878], [-4.898, 11.341, 24.77], [-5.777, 15.023, 24.822], [2.327, 9.719, 24.689]]}, "structure_relaxed_in_r2scan": {"lattice_angstrom": [[4.468, 8.936, 0.0], [-8.936, 8.936, 0.0], [0.683, -7.337, 41.248]], "species": ["Pt", "Pt", "Pt", "Ge", "Ge", "Ge", "Pt", "Ge", "Ge", "Pt", "Pt", "Pt", "Pt", "Pt", "Pt", "Pt", "Pt", "Pt", "Pt", "Pt", "Ge", "Ge", "Ge", "Pt", "Pt", "Ge", "Pt", "Pt", "Ge", "Cd", "Cd", "Cd", "Cd", "Cd", "Pt", "Cd", "Te", "Te", "Te", "Te", "Te", "Te", "Zn", "Zn", "Zn", "Zn", "Zn", "Zn", "Te", "Te", "Te", "Te", "Te", "Te", "Cd", "Cd", "Cd", "Cd", "Cd", "Cd", "Te", "Te", "Te", "Te", "Te", "Te", "Zn", "Zn", "Zn", "Zn", "Zn", "Zn", "Te", "Te", "Te", "Te", "Te", "Te", "Cd", "Cd", "Cd", "Cd", "Cd", "Cd", "Te", "Te", "Te", "Te", "Te", "Te", "Zn", "Zn", "Zn", "Zn", "Zn", "Zn", "Te", "Te", "Te", "Te", "Te", "Te", "Cd", "Cd", "Cd", "Cd", "Cd", "Cd", "Te", "Te", "Te", "Te", "Te", "Te", "Zn", "Zn", "Zn", "Zn", "Zn", "Zn", "Te", "Te", "Te", "Te", "Te", "Te", "Cd", "Cd", "Pt", "Cd", "Cd", "Cd", "Cd", "Zn", "Ge", "Ge", "Pt", "Pt", "Ge", "Ge", "Pt", "Pt", "Pt", "Ge", "Pt", "Pt", "Pt", "Pt", "Pt", "Pt", "Pt", "Pt", "Pt", "Pt", "Ge", "Ge", "Ge", "Ge", "Ge", "Pt", "Pt", "Pt", "Pt", "Pt", "Pt", "Pt", "Pt", "Pt", "Pt", "Ge", "Ge", "Ge", "Ge", "Ge", "Pt", "Pt", "Pt", "Pt", "Pt", "Pt", "Pt", "Pt", "Pt", "Pt", "Ge", "Ge", "Ge", "Ge", "Ge", "Pt", "Pt", "Pt", "Pt", "Pt", "Pt", "Pt", "Pt", "Pt", "Pt", "Ge", "Ge", "Ge", "Ge", "Ge", "Pt", "Pt", "Pt", "Pt", "Pt"], "cartesian_positions_angstrom": [[0.746, 5.206, -15.32], [-0.156, 8.959, -15.425], [-7.135, 10.538, -15.127], [-3.749, 9.677, -15.044], [2.838, 7.677, -14.927], [-5.325, 12.469, -14.693], [0.137, 12.816, -14.911], [1.517, 10.748, -14.704], [-3.958, 6.425, -14.637], [-1.972, 14.815, -14.625], [-1.596, 6.768, -14.311], [-0.801, 2.844, -14.268], [-1.815, 10.942, -14.29], [-5.555, 8.434, -14.142], [-3.793, 16.942, -14.158], [1.053, 7.231, -13.313], [-7.241, 12.501, -13.121], [-5.449, 14.689, -13.479], [-3.366, 12.872, -13.146], [2.837, 9.41, -12.979], [-0.183, 5.062, -12.913], [-8.16, 10.11, -12.786], [-0.577, 8.969, -12.897], [-2.564, 4.624, -12.833], [-2.963, 8.686, -12.76], [-0.993, 13.25, -12.702], [0.365, 11.185, -12.435], [-4.748, 6.578, -12.066], [-5.21, 9.079, -11.852], [-3.086, 15.441, -11.937], [-2.574, 10.955, -11.246], [-5.373, 13.017, -11.256], [2.481, 7.382, -11.054], [-1.795, 2.563, -11.101], [-6.725, 10.569, -10.838], [-2.125, 6.68, -10.98], [-0.091, 11.134, -9.531], [-4.552, 6.601, -9.331], [-4.323, 15.671, -9.317], [0.142, 6.73, -9.341], [0.181, 2.297, -9.229], [-4.567, 11.132, -9.133], [-4.474, 4.352, -7.939], [-4.475, 8.77, -7.809], [-4.472, 13.454, -7.784], [0.002, 0.049, -7.812], [0.015, 4.557, -7.818], [-0.005, 8.951, -7.916], [-2.234, 13.403, -6.376], [-6.702, 8.936, -6.376], [2.234, 4.468, -6.376], [2.234, 8.936, -6.376], [-2.234, 4.468, -6.376], [-2.234, 8.936, -6.376], [-2.234, 11.169, -4.653], [-6.702, 6.702, -4.653], [-6.702, 11.169, -4.653], [2.234, 6.702, -4.653], [-2.234, 2.234, -4.653], [-2.234, 6.702, -4.653], [0.0, 11.169, -2.929], [-4.468, 6.702, -2.929], [-4.468, 11.169, -2.929], [-4.468, 15.637, -2.929], [0.0, 2.234, -2.929], [0.0, 6.702, -2.929], [-4.468, 4.468, -1.464], [-4.468, 8.936, -1.464], [-4.468, 13.403, -1.464], [0.0, 0.0, -1.464], [0.0, 4.468, -1.464], [0.0, 8.936, -1.464], [-2.234, 13.403, 0.0], [-6.702, 8.936, 0.0], [2.234, 4.468, 0.0], [2.234, 8.936, 0.0], [-2.234, 4.468, 0.0], [-2.234, 8.936, 0.0], [-2.234, 11.169, 1.724], [-6.702, 6.702, 1.724], [-6.702, 11.169, 1.724], [2.234, 6.702, 1.724], [-2.234, 2.234, 1.724], [-2.234, 6.702, 1.724], [0.0, 11.169, 3.447], [-4.468, 6.702, 3.447], [-4.468, 11.169, 3.447], [-4.468, 15.637, 3.447], [0.0, 2.234, 3.447], [0.0, 6.702, 3.447], [-4.468, 4.468, 4.912], [-4.468, 8.936, 4.912], [-4.468, 13.403, 4.912], [0.0, 0.0, 4.912], [0.0, 4.468, 4.912], [0.0, 8.936, 4.912], [-2.234, 13.403, 6.376], [-6.702, 8.936, 6.376], [2.234, 4.468, 6.376], [2.234, 8.936, 6.376], [-2.234, 4.468, 6.376], [-2.234, 8.936, 6.376], [-2.206, 11.175, 8.105], [-6.729, 6.705, 8.091], [-6.703, 11.168, 8.122], [2.205, 6.694, 8.09], [-2.266, 2.237, 8.11], [-2.206, 6.701, 8.097], [-4.472, 6.675, 9.766], [-4.5, 15.675, 9.803], [-0.03, 2.257, 9.842], [0.004, 6.654, 9.844], [-4.442, 11.179, 9.828], [-0.004, 11.16, 9.871], [-4.369, 8.896, 11.216], [-4.439, 13.444, 11.257], [4.32, 8.953, 11.289], [0.021, 8.884, 11.312], [-4.441, 4.502, 11.309], [-0.029, 4.447, 11.372], [-6.716, 8.97, 12.564], [-6.66, 13.553, 12.736], [-2.22, 8.618, 12.744], [-2.229, 13.52, 12.742], [2.166, 9.096, 12.872], [-2.261, 4.427, 12.92], [-1.913, 11.066, 14.075], [1.63, 6.959, 14.614], [-1.74, 6.567, 14.528], [-6.582, 7.116, 14.643], [-7.055, 10.631, 14.753], [1.238, 11.148, 14.855], [-4.202, 5.625, 15.046], [-6.34, 13.155, 15.308], [-2.167, 8.39, 16.384], [-1.231, 4.926, 16.359], [-0.991, 10.58, 16.539], [0.613, 3.338, 16.694], [-0.492, 1.148, 16.745], [-3.098, 11.967, 16.672], [-7.367, 8.72, 16.749], [-1.899, 14.166, 16.712], [-0.059, 7.132, 16.69], [-4.032, 15.469, 16.772], [-4.538, 7.71, 16.882], [-5.475, 11.305, 16.938], [1.631, 9.408, 17.016], [2.597, 5.942, 17.068], [-3.519, 3.969, 17.079], [-3.4, 9.961, 18.321], [-2.465, 6.382, 18.299], [-4.276, 13.565, 18.55], [-1.56, 2.715, 18.528], [3.738, 8.22, 18.561], [-5.729, 9.194, 18.621], [0.471, 10.919, 18.684], [-6.666, 12.796, 18.668], [-4.814, 5.621, 18.652], [1.347, 7.448, 18.744], [0.084, 5.111, 18.83], [-1.685, 12.277, 18.867], [-0.88, 8.736, 18.879], [-2.534, 15.858, 18.958], [-7.868, 10.492, 18.948], [-5.158, 11.305, 20.212], [2.862, 5.948, 20.304], [1.949, 9.513, 20.349], [-3.418, 4.057, 20.235], [-4.292, 7.672, 20.176], [-2.527, 9.32, 20.585], [-3.273, 12.812, 20.675], [-4.157, 16.404, 20.676], [-0.592, 2.104, 20.665], [-1.587, 5.692, 20.512], [-0.579, 10.739, 21.014], [-1.367, 14.323, 21.033], [-6.702, 8.984, 21.04], [1.293, 3.664, 21.02], [0.307, 7.209, 20.996], [-4.023, 9.811, 22.448], [-4.868, 13.373, 22.481], [3.159, 7.963, 22.453], [-2.214, 2.642, 22.453], [-3.128, 6.202, 22.367], [0.059, 12.837, 22.591], [-5.273, 7.463, 22.586], [-6.174, 11.082, 22.547], [1.89, 5.784, 22.637], [0.903, 9.264, 22.597], [-2.31, 12.107, 22.837], [-3.185, 15.638, 22.811], [0.376, 1.372, 22.772], [-0.525, 5.043, 22.689], [-1.481, 8.565, 22.789], [-0.239, 10.816, 24.293], [-1.113, 14.405, 24.338], [-6.503, 9.021, 24.21], [1.591, 3.774, 24.138], [0.551, 7.264, 24.257], [-2.617, 10.079, 24.584], [-3.551, 13.617, 24.63], [-4.425, 17.23, 24.52], [-0.779, 3.158, 24.405], [-1.795, 6.517, 24.481], [-3.012, 4.341, 24.746], [-3.907, 7.826, 24.747], [-4.866, 11.356, 24.789], [-5.734, 15.035, 24.886], [2.305, 9.592, 24.664]]}}], "notes_on_the_results": {"notes": ["the search could add or remove atoms at the chemical potentials given, as if from a reservoir, and the interface energy includes what that gained; had the two crystals been their only source, with pure elements left over or the alloy's proportions shifted, the same cells would give 1.13 J/m², or less if those elements reacted in turn", "along (001) this ordered alloy is a stack of pure planes, and the search tried only three of each face's four endings, so which parent compound's layer meets the contact, and a surplus of up to a plane, may come from that limit or from only a slight preference"]}, "run_times": ["structure search with the learned potential PET-MAD, 2 runs (193 to 209 atoms): 744 to 1,103 s each on 16 vCPUs (AMD EPYC, Intel Xeon).", "r²SCAN relaxation in our DFT code, 2 runs (193 to 209 atoms): 351 to 726 s each on 60 vCPUs (AMD EPYC, Intel Xeon).", "r²SCAN single point in our DFT code (193 atoms): 1,344 s on 60 vCPUs (AMD EPYC).", "r²SCAN single point in our DFT code (209 atoms): 245 s on 60 vCPUs (AMD EPYC)."]}